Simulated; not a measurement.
{"step": "NH* → H* + N*", "face": "RuAl(100)", "about": "Part of a network of reactions for the thermal atomic layer deposition of RuAl on itself. The slab was cut from the crystal at rev-vdW-DF2's lattice (a = 2.993 Å), and is 8.8 Å thick, with its lowest 57% of atoms held and Al outermost. In rev-vdW-DF2 it had the lowest surface energy of 8 endings of 5 low-index faces that aren't polar, each in its smallest cell, at chemical potentials midway between those of the film's equilibria with its two neighbouring solids. In rev-vdW-DF2's tests of this slab with Cl, CO and an adatom, a finer k-mesh than the energies' moved an energy of adsorption by up to 0.02 eV (0.9%), a wider cell (where the site was the same) by 0.02 eV (0.9%), and more held layers by 0.02 eV (1.2%), where the percentages are of those energies' mean size.", "method": "Plane-wave PAW DFT in our DFT code. rev-vdW-DF2 made the structures and vibrations, from starts that learned potentials proposed, and r²SCAN+rVV10, optB88-vdW and RPBE are single points on those structures. optB88-vdW is close kin to rev-vdW-DF2, so their agreement shows little, and RPBE has no dispersion, so it binds large fragments too weakly. A star marks what is adsorbed. Each fragment is alone in its cell on a clean face, where a film that grows is crowded and rough. Energies are electronic, with no zero-point energy unless they say so. The slab is Al48Ru36, with its lowest 48 atoms held, in a cell of 1.07 nm² by 25 Å, with a dipole correction. Its k-mesh is 2×2 shifted for structures and 3×3 for energies, which are extrapolated from a Gaussian smearing of 0.2 eV. Each energy had a search for lower electronic states. rev-vdW-DF2's also tested for a magnet, and the other methods have spin only where it found one. Wavenumbers are with the slab held still, so by the reduced mass the stretch of a bond to one of its atoms is too low, by up to about half where that atom is much the lighter. Reactants and products are each at their lowest found, and apart, from runs that aren't among those timed here. Atoms count as bonded within 1.22 times the sum of their covalent radii plus 0.1 Å, and hollows of different stacking aren't told apart.", "search": "The learned potential PET-MAD began 18 scans and 40 guesses with the bonds half made, and refined the lowest, which it also tried at 24 other places. Another learned potential climbed from 32 copies of the lowest tops. DFT tried 1 of the lowest paths, and a lower one may exist. Moves between sites and conformers are taken to be faster than the step. One calculator jumped between all these structures, which is the likely cause of any warning on its trajectory's energy.", "known_errors": ["Against 15 barriers of small molecules on Ru, Rh, Ir and NiAl, derived from measurements (three are those of functionals that match molecular beams, one of them RPBE), the mean absolute error was 0.41 eV (46% of the mean size) in rev-vdW-DF2, 0.50 (55%) in r²SCAN+rVV10, 0.35 (39%) in optB88-vdW and 0.16 (18%) in RPBE. On average rev-vdW-DF2 put the 7 from the gas 0.56 eV (77%) too low, the 5 splittings on the surface 0.29 eV (31%) too low and the 3 recombinations 0.28 eV (22%) too high. In rev-vdW-DF2, 29 differences between them of over 0.2 eV (0.87 on average) were 58% off, and 86% had the right sign. So rev-vdW-DF2 missed our pass mark (0.2 eV and 25%, with differences under 50% off and 85% right in sign). RPBE met it. Trends between faces are barely tested. No measured case had a halogen, a precursor or a large ligand, or was on Mo or a silicide.", "A random 162 steps were searched again on PET-MAD alone, about three times as hard and from another seed. In rev-vdW-DF2 its top was over 0.1 eV lower (about 14% of a typical barrier) in 24, and that much higher in 11. Only 10 of the lower ones were converged saddles that lead to the products, and those were at most 0.5 eV lower.", "As a test of the program alone, VASP made r²SCAN+rVV10 single points on the same structures for 1099 steps of smaller fragments without spin. Its barriers differed from our DFT code's by a mean 0.004 eV (0.6% of their mean size), and by at most 0.03."], "outcome": "The top is a saddle that was converged on DFT's forces, with a negative curvature along its mode. DFT relaxations from its two sides gave the structures before and after it. Those could stop at 0.05 eV/Å, so either may be a shelf and no true minimum.", "top_above_the_reactants_eV": {"rev-vdW-DF2": 1.58, "r²SCAN+rVV10": 1.54, "optB88-vdW": 1.64, "RPBE": 1.72, "range": "0.18 eV, 11% of their mean size (0.10 eV without RPBE)"}, "reaction_energy_eV": {"rev-vdW-DF2": 0.28, "r²SCAN+rVV10": 0.5, "optB88-vdW": 0.21, "RPBE": 0.2, "range": "0.30 eV, 101% of their mean size (0.29 eV without RPBE)", "signs": "agree"}, "rates": {"about": "By transition-state theory, at kT/h over the highest in free energy of the top and the two sides, with no tunnelling, diffusion or count of equivalent paths. Where two fragments meet, a constant is per site, and is to be multiplied by both coverages. The adsorbate's atoms vibrate harmonically on a rigid slab, with imaginary modes and those under 50 cm⁻¹ raised to that, which understates the entropy of what is loosely bound.", "°C": [200, 300, 400], "forward": {"rev-vdW-DF2_zero_point_change_to_the_top_eV": -0.15, "rev-vdW-DF2_prefactor_over_the_top_at_300_°C_per_s": "8.1e+12", "log10_rate_constant_per_s": {"rev-vdW-DF2": [-2.3, 0.4, 2.3], "r²SCAN+rVV10": [-1.9, 0.7, 2.6], "optB88-vdW": [-3.0, -0.2, 1.8], "RPBE": [-3.8, -0.9, 1.2], "range": [1.9, 1.6, 1.4], "range_without_RPBE": [1.1, 0.9, 0.8]}}, "backward": {"rev-vdW-DF2_zero_point_change_to_the_top_eV": -0.02, "rev-vdW-DF2_prefactor_over_the_top_at_300_°C_per_s": "7.5e+12", "log10_rate_constant_per_s": {"rev-vdW-DF2": [-0.7, 1.7, 3.4], "r²SCAN+rVV10": [2.0, 4.0, 5.3], "optB88-vdW": [-2.2, 0.5, 2.3], "RPBE": [-3.1, -0.3, 1.7], "range": [5.1, 4.3, 3.6], "range_without_RPBE": [4.2, 3.5, 3.0]}}}, "in_rev-vdW-DF2": {"apart": {"NH*": "N to 2 Al", "H*": "H to 1 Al", "N*": "N to 4 Al and 1 Ru"}, "along_the_path": {"before": {"eV_against_the_top_on_the_structures_mesh": -1.6, "parting_N1–H2_Å": 1.03, "bonded": "N to 2 Al"}, "top": {"eV_against_the_top_on_the_structures_mesh": 0.0, "parting_N1–H2_Å": 1.46, "bonded": "N to 2 Al and 2 Ru; H to 1 Ru"}, "after": {"eV_against_the_top_on_the_structures_mesh": -0.43, "parting_N1–H2_Å": 2.27, "bonded": "N to 2 Al and 2 Ru; H to 2 Al and 1 Ru"}}, "at_the_top": {"bonds_to_the_slab_Å": {"N1–Al(s)": [1.82, 1.82], "N1–Ru(s)": [2.33, 2.36], "H2–Ru(s)": [1.72]}, "bader_charge_e": -1.75, "bader_charges_e": {"N1": -1.7, "H2": -0.04}, "work_function_eV": {"clean": 3.36, "with_it": 3.44}, "d_band_centre_of_the_bonded_atoms_when_clean_eV": -1.24, "largest_move_of_a_slab_atom_Å": 0.33, "wavenumbers_cm-1": "1070i 264 359 567 777 1537", "structure_Å": "N1 0.00 0.00 0.66; H2 -0.81 -1.21 0.55; Ru(s) 0.79 1.18 -1.23; Ru(s) -0.80 -1.20 -1.17; Al(s) -1.43 1.03 0.18; Al(s) 1.50 -0.92 0.18"}}, "run_times": ["a search for a fragment's poses with the learned potential PET-MAD (86 atoms): 105 s on 16 vCPUs (AMD EPYC).", "a search for a step's saddles with the learned potential PET-MAD (86 atoms): 790 s on 16 vCPUs (AMD EPYC).", "rev-vdW-DF2 search for a saddle and its ends in our DFT code, with the learned potential PET-MAD choosing the steps (86 atoms): 341 s on 16 vCPUs (AMD EPYC).", "rev-vdW-DF2 relaxation of a slab in our DFT code (84 atoms): 28 s on 16 vCPUs (AMD EPYC).", "rev-vdW-DF2 single point on a slab in our DFT code, with a search for lower electronic states, 3 runs (84 to 86 atoms): 19 to 459 s each on 16 vCPUs (AMD EPYC).", "r²SCAN+rVV10 single point on a slab in our DFT code, with a search for lower electronic states, 2 runs (84 to 86 atoms): 89 to 189 s each on 16 vCPUs (AMD EPYC).", "optB88-vdW single point on a slab in our DFT code, with a search for lower electronic states, 2 runs (84 to 86 atoms): 42 to 63 s each on 16 vCPUs (AMD EPYC).", "RPBE single point on a slab in our DFT code, with a search for lower electronic states, 2 runs (84 to 86 atoms): 21 to 35 s each on 16 vCPUs (AMD EPYC).", "searches for saddles and their ends with a learned potential, and not DFT (86 atoms): 6 s on one shared H100.", "rev-vdW-DF2 force constants of an adsorbate by finite differences in our DFT code (86 atoms): 185 s on 16 vCPUs (AMD EPYC)."]}